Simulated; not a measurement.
{"formula": "RbKPb2F6", "space_group": "Amm2", "property": "orbital make-up of the electronic states", "method": {"name": "r²SCAN, with Löwdin's projections of the states", "program": "our DFT code", "known_error": "In our tests on 61 crystals, our DFT code and VASP agreed within 0.05 eV on a centre and 1 point on a share nine times in ten, but another choice of orbitals often changes a share by 10 to 60% of itself, and typically moves a centre by 0.1 eV, or by 0.3 for an early metal's d and 0.7 for a metal's p."}, "notes": ["Our DFT code projects the states on free atoms' orbitals, made orthogonal by Löwdin's method, and our own script averages over energy, so counts and shares are approximate.", "A shell's centre is the mean energy of the middle 80% of its filled states, over all its element's atoms, and its marks are the means around their 10% and 90% points. Its count includes its share of the bonds, so a formally empty shell has one too.", "What a shell has below the lowest energy that is counted, as in the 2s bands of N, O and F, is left out, so its count can be short.", "Energies are from the valence-band top, and states are counted down to −12 eV, or −17 for Rb 4p, K 3p and Pb 6s. A shell may have gaps between its marks, so its centre is a mean and needn't be a level. Weight in a distant band can pull a mark far out, and the centre too.", "The shares of the highest filled and the lowest empty state are means over any states that are degenerate with them. Those within 0.3 eV can differ, since a flatter band nearby can outweigh that state.", "The rest of the states lies in shells that aren't named, such as most elements' outer s, or in no orbital, as between the atoms. Most metals' empty p shells aren't projected on, so their neighbours' counts and shares take in part of that weight.", "These states are calculated without spin–orbit coupling, which would split Pb 6p and Rb 4p.", "The remaining notes are on the crystal's structure and ground state.", "Without spin–orbit coupling, the gap in r²SCAN of a halide of Tl or Pb is typically about 10% too narrow.", "With spin–orbit coupling a gap in r²SCAN is usually too narrow, so it needn't be nearer the real one than the gap without."], "values": {"filled_shells": {"Rb 4p": {"electrons_per_atom": 6.0, "centre_eV": -9.44, "lower_mark_eV": -9.6, "upper_mark_eV": -9.3}, "K 3p": {"electrons_per_atom": 6.0, "centre_eV": -12.11, "lower_mark_eV": -12.2, "upper_mark_eV": -12.0}, "Pb 6s": {"electrons_per_atom": 1.8, "centre_eV": -5.1, "lower_mark_eV": -7.5, "upper_mark_eV": -0.7}, "Pb 6p": {"electrons_per_atom": 0.7, "centre_eV": -3.58, "lower_mark_eV": -4.7, "upper_mark_eV": -1.3}, "F 2p": {"electrons_per_atom": 5.7, "centre_eV": -3.09, "lower_mark_eV": -4.5, "upper_mark_eV": -2.1}}, "shares_within_0.3_eV_of_the_valence_band_top_percent": {"F 2p": 53, "Pb 6s": 36, "Pb 6p": 10, "the rest": 1}, "shares_within_0.3_eV_of_the_conduction_band_bottom_percent": {"Pb 6p": 61, "F 2p": 9, "Pb 6s": 1, "the rest": 28}, "shares_of_the_highest_filled_state_percent": {"F 2p": 51, "Pb 6s": 38, "Pb 6p": 11, "the rest": 1}, "shares_of_the_lowest_empty_state_percent": {"Pb 6p": 63, "F 2p": 9, "Pb 6s": 1, "the rest": 27}}, "structure": {"cell": {"a": 4.691, "b": 9.014, "c": 9.774}, "sites": [["Rb", "2a", 0, 0, 0], ["K", "2a", 0, 0, 0.4143], ["Pb", "4e", 0.5, 0.2367, 0.7188], ["F", "2b", 0.5, 0, 0.1778], ["F", "2b", 0.5, 0, 0.84], ["F", "4d", 0, 0.2182, 0.237], ["F", "4e", 0.5, 0.1812, 0.4355]], "relaxed_in": "r²SCAN", "starting_structure": "a calculated one, made by putting other elements into a structure from the Materials Project or the Crystallography Open Database and relaxing it with the learned potential PET-OMat"}, "ground_state": {"method": "r²SCAN", "program": "our DFT code", "energy_above_hull_meV_per_atom": 35, "magnetic_order": "none"}, "notes_on_the_results": {"notes": ["The highest energy at which Rb 4p holds most of the states is −9.33 eV, and the next band begins 1.40 eV above that. The highest energy at which K 3p holds most of the states is −12.03 eV, and the next band begins 2.45 eV above that."]}, "run_times": {"this_property": ["Our DFT code, r²SCAN single point with density of states (10 atoms, 96 k-points, 972-point k-mesh for the density of states): 33 s on 16 vCPUs (Intel Xeon)."]}}